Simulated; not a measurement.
{"formula": "Tl3PbBr5", "space_group": "P4_1", "property": "effective masses", "method": {"name": "r²SCAN+rVV10 without spin–orbit coupling or phonons, as the bare bands' conductivity masses, averaged over each edge's carriers at 300 K", "program": "The DFT code and BoltzTraP2 26.3.1", "known_error": "Without spin–orbit coupling, masses in compounds of Tl, Pb, Bi, Po or At can be far off, and in our tests on two lead chalcogenides were about four times the measured ones or more."}, "notes": ["A carrier's mass is the harmonic mean over directions.", "The distance to the next band is the least at one k-point, among the states within 0.1 eV of the edge.", "Spin–orbit coupling on its heavy atoms can change the masses markedly.", "Coordinates of k are in the reciprocal axes of the conventional cell.", "The remaining notes are on the crystal's structure and ground state.", "A real form can lie above another if it is made at high pressure or temperature. DFT can also misrank two forms, as r²SCAN puts rutile above anatase, and hcp Co above bcc.", "Without spin–orbit coupling, the gap in r²SCAN+rVV10 of a halide of Tl or Pb is typically about 10% too narrow.", "With spin–orbit coupling a gap in r²SCAN+rVV10 is usually too narrow, so it needn't be nearer the real one than the gap without."], "caution": "The crystal's structure or ground state is in some doubt; see the notes after the results.", "values": {"electron_mass_mₑ": 0.9, "electron_masses_by_direction_mₑ": {"in the ab plane": 1.6, "along c": 0.48}, "electron_density_of_states_mass_mₑ": 1.9, "effective_density_of_conduction_states_at_300_K_per_cm3": 6.6e+19, "conduction_bottom_at": "near k = (0.4, 0.4, 0)", "distance_to_the_next_conduction_band_eV": 0.04, "hole_mass_mₑ": 2.0, "hole_masses_by_direction_mₑ": {"in the ab plane": 3.3, "along c": 1.2}, "hole_density_of_states_mass_mₑ": 3.0, "effective_density_of_valence_states_at_300_K_per_cm3": 1.3e+20, "valence_top_at": "near k = (0.4, 0.4, 0)", "distance_to_the_next_valence_band_eV": 0.02}, "structure": {"cell": {"a": 8.702, "c": 15.297}, "sites": [["Tl", "4a", -0.0037, 0.1846, 0], ["Tl", "4a", 0.1216, 0.3127, 0.5833], ["Tl", "4a", 0.1805, 0.3611, 0.2652], ["Pb", "4a", 0.3025, 0.4941, 0.8457], ["Br", "4a", 0.011, 0.3336, 0.7996], ["Br", "4a", 0.0238, 0.8225, 0.9032], ["Br", "4a", 0.1738, 0.6519, 0.6725], ["Br", "4a", 0.1917, 0.4906, 0.0521], ["Br", "4a", 0.3607, 0.5139, 0.4547]], "relaxed_in": "r²SCAN+rVV10", "starting_structure": "a calculated one from the Materials Project"}, "ground_state": {"method": "r²SCAN+rVV10", "program": "dft", "energy_above_hull_meV_per_atom": 7, "magnetic_order": "none"}, "notes_on_the_results": {"notes": ["The remaining notes are on the crystal's structure and ground state.", "The crystal lies 7 meV per atom above another structure of this formula, a measured one (COD 1527625) in space group P2_12_12_1.", "The ground state's band edges weren't searched for again with spin–orbit coupling, so its gap with that may be too wide."]}, "run_times": {"this_property": ["r²SCAN+rVV10 single point with band energies, 6 runs (36 atoms, 8 k-points): from 15 s (bands at 2 k-points) to 16 min (bands at 320 k-points) on 16 vCPUs (Intel Xeon), summing to 35 min.", "BoltzTraP2, band interpolation and Boltzmann transport (36 atoms, 13 bands, 359 irreducible k-points): 3 s on 4 vCPUs (Intel Xeon).", "Together these used 9.4 vCPU-hours."]}}